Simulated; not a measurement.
{"formula": "Li5PuO6", "space_group": "C2/m", "property": "Bader charges", "method": {"name": "r²SCAN+U (U = 1 eV on Pu), with Bader's analysis of the density", "program": "our DFT code", "known_error": "In our tests on over 100 crystals, our DFT code's and VASP's mean charges of an element differed by 0.01 e in the median, and by about 0.3 e at most, in perchlorates, where our DFT code's match a calculation with all the electrons."}, "notes": ["Sites are numbered by element in the order of the structure's list, and are given only where an element's atoms differ by 0.05 e or more.", "A Bader charge is not an oxidation state: in a salt it's usually smaller, and in an alloy it also counts how the atoms share the space.", "Our own script averages the atoms' charges, and gives any maximum of the density on a bond between two like atoms of a non-metal or metalloid to those atoms.", "The values leave out spin–orbit coupling.", "The remaining notes are on the crystal's structure and ground state.", "With spin–orbit coupling a gap in r²SCAN+U is usually too narrow, so it needn't be nearer the real one than the gap without.", "r²SCAN+U can choose the wrong magnetic order, or give one to a crystal that really has none."], "caution": "The crystal's structure or ground state is in some doubt; see the notes after the results.", "structure": {"cell": {"a": 5.174, "b": 8.988, "c": 5.134, "beta": 109.42}, "sites": [["Li", "2a", 0, 0, 0], ["Li", "4g", 0, 0.3191, 0], ["Li", "4h", 0, 0.1675, 0.5], ["Pu", "2d", 0, 0.5, 0.5], ["O", "4i", 0.2639, 0, 0.7301], ["O", "8j", 0.2375, 0.3422, 0.7425]], "relaxed_in": "r²SCAN+U (U = 1 eV on Pu)", "starting_structure": "a calculated one from the Alexandria database"}, "values": {"mean_charges_e": {"Li": 0.9, "Pu": 2.68, "O": -1.2}, "charges_of_unlike_sites_e": {"O1": -1.15, "O2": -1.22}, "mean_basin_volumes_Å3": {"Li": 3.0, "Pu": 12.6, "O": 14.2}}, "ground_state": {"method": "r²SCAN+U", "program": "our DFT code", "energy_above_hull_meV_per_atom": 0, "magnetic_order": "antiferromagnetic", "kind_of_order_is_decided_in_this_method": false}, "notes_on_the_results": {"notes": ["The remaining notes are on the crystal's structure and ground state.", "The ground state's moments on plutonium are the spins alone, without the orbital moments that spin–orbit coupling brings. The real moments on plutonium, and their order, may be quite different, or they may vanish.", "The magnetic order is undecided, since the lowest states are too close to rank with confidence.", "The gap depends on the order: in r²SCAN+U and on the same k-points, another state, with a net moment of 1.0 μB per formula unit, has a gap that is 0.11 eV narrower."]}, "run_times": {"this_property": ["Our DFT code, r²SCAN+U single point with Bader charges (24 atoms, 196 k-points, spin-polarised): 17 s on 16 vCPUs (Intel Xeon)."]}}